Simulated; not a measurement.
{"formula": "Zr3Fe2", "space_group": "P4/mmm", "property": "magnetic ground state among collinear orders", "method": {"name": "r²SCAN", "program": "dft", "known_error": "On metals of V to Ni other than oxides and halides in our tests, it told rightly whether a magnet has a net moment or is an antiferromagnet in 82 of 96, made strong magnets' net moments 14% too large on average, and gave moments to 13 of 22 that have no magnetic order. Its competing phases and elements may have used any of our builds. Put on one zero, their energies agreed within 0.13 meV per atom in nine of ten, but about one magnetic run in fifty ended in another state."}, "notes": ["The moments are spins alone, and a site's is that within a sphere whose radius is about 0.4 of its atom's shortest bond.", "A label such as Zr4 counts that element's sites, in the structure's order.", "r²SCAN puts the magnetic metals Cr, Fe and Co too low in energy beside many of their compounds, so one that has been made can seem unstable, most of all where that element is among its competing phases.", "Plain r²SCAN's moments in the antiferromagnetic metals that we tested were about right where the measured ones are large, but 1 to 2 μB too high where those are about 2 μB or less. Plain r²SCAN also gives moments, small or large, to many metals that have no magnetic order."], "caution": "Some of these results are doubtful; see the notes after them.", "structure": {"cell": {"a": 3.229, "c": 16.908}, "sites": [["Zr", "1a", 0, 0, 0], ["Zr", "1d", 0.5, 0.5, 0.5], ["Zr", "2g", 0, 0, 0.1853], ["Zr", "2g", 0, 0, 0.3701], ["Fe", "2h", 0.5, 0.5, 0.093], ["Fe", "2h", 0.5, 0.5, 0.28]], "relaxed_in": "r²SCAN", "starting_structure": "a guess, made by putting other elements into a known structure and scaling its cell"}, "values": {"magnetic_order": "antiferromagnetic", "kind_of_order_is_decided_in_this_method": true, "net_moment_μB_per_formula_unit": 0.0, "site_moments_μB": {"Zr4": [0.26, -0.26], "Fe1": [1.56, -1.56], "Fe2": [1.66, -1.66]}, "list_of_orders": [{"order": "the ground state's order (spins opposed in all of the Fe1–Fe1 pairs at 3.15 Å, all of the Fe1–Fe2 pairs at 3.16 Å, none of the Fe1–Fe1 pairs at 3.23 Å and none of the Fe2–Fe2 pairs at 7.44 Å)", "energy_meV_per_magnetic_atom": -22}, {"order": "spins opposed in all of the Fe1–Fe1 pairs at 3.15 Å, all of the Fe1–Fe2 pairs at 3.16 Å, none of the Fe1–Fe1 pairs at 3.23 Å and all of the Fe2–Fe2 pairs at 7.44 Å", "energy_meV_per_magnetic_atom": -15.9}, {"order": "spins opposed in none of the Fe1–Fe1 pairs at 3.15 Å, all of the Fe1–Fe2 pairs at 3.16 Å, none of the Fe1–Fe1 pairs at 3.23 Å and none of the Fe2–Fe2 pairs at 7.44 Å", "energy_meV_per_magnetic_atom": -9.5}, {"order": "parallel spins on Fe1 and Fe2 with Zr1 and Zr3 opposed", "energy_meV_per_magnetic_atom": 0}]}, "ground_state": {"method": "r²SCAN", "program": "dft", "energy_above_hull_meV_per_atom": 112}, "notes_on_the_results": {"notes": ["By their coarse meshes of k-points, the list's energies can be several meV off.", "Spins are opposed in all of the Fe1–Fe1 pairs at 3.15 Å and in all of the Fe1–Fe2 pairs at 3.16 Å.", "This is the lowest state found from 42 collinear starts. The list's distances and energies, per Fe, are from rougher runs with fewer k-points, on one structure close to the final one. With the two compared states relaxed and with the full k-points, this state lies 14.1 meV per Fe below the state whose large Fe spins are parallel. The list leaves out further states, from +2.0 up."]}}